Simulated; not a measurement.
{"formula": "VSiTe3", "space_group": "P-1", "property": "band gap", "method": {"name": "HSE06, without phonons or spin–orbit coupling", "program": "dft", "known_error": "In our tests on 44 magnetic insulators of 3d metals, HSE06 missed the measured gap, mostly an edge of absorption, by 0.7 eV on average, and was usually too wide."}, "notes": ["Spin–orbit coupling, which is left out, may narrow this gap.", "In our tests on 257 tellurides, it took 0.2 eV off the gap in the median, and up to 0.6.", "HSE06 can open a false gap in a magnetic chalcogenide, pnictide or intermetallic compound of V, Cr, Fe, Co or Ni that is really a metal, or make a real gap far too wide: in one of our tests three times the measured one.", "HSE06 with spin–orbit coupling isn't set up here for magnets.", "The remaining notes are on the crystal's structure and ground state.", "r²SCAN+rVV10 can give a metal moments that are too large, or that the real one lacks, and can choose the wrong order."], "caution": "The crystal's structure or ground state is in some doubt; see the notes after the results.", "values": {"band_gap_eV": 0.61, "gap_type": "direct", "valence_top_at": "Γ", "conduction_bottom_at": "Γ", "least_direct_gap_eV": 0.61, "band_gap_with_spin_orbit_eV": null}, "structure": {"cell": {"a": 6.815, "b": 6.821, "c": 7.806, "alpha": 64.31, "beta": 64.74, "gamma": 61.28}, "sites": [["V", "2i", 0.1554, 0.154, 0.0022], ["Si", "2i", 0.4419, 0.4454, 0.1684], ["Te", "2i", 0.0584, 0.4156, 0.2503], ["Te", "2i", 0.2373, 0.9394, 0.7358], ["Te", "2i", 0.4198, 0.7732, 0.25]], "relaxed_in": "r²SCAN+rVV10", "starting_structure": "a calculated one from the Alexandria database"}, "ground_state": {"method": "r²SCAN+rVV10", "program": "dft", "energy_above_hull_meV_per_atom": 25, "band_gap_eV": 0.0, "band_gap_with_spin_orbit_eV": 0.0, "magnetic_order": "ferromagnetic", "kind_of_order_is_decided_in_this_method": false}, "notes_on_the_results": {"notes": ["Both edges belong to the majority spin.", "The structure was relaxed as a metal's, since r²SCAN+rVV10 leaves it no gap.", "The remaining notes are on the crystal's structure and ground state.", "The crystal's relaxation began in space group R-3 with 10 atoms in the primitive cell, and didn't keep that symmetry.", "The magnetic order is undecided, since the lowest states are too close to rank with confidence."]}, "run_times": {"this_property": ["HSE06 single point with band energies, 3 runs (10 atoms, 60 k-points, spin-polarised): from 99 s (bands at 7 k-points) to 1.8 min (bands at 17 k-points) on 16 vCPUs (AMD EPYC), summing to 5.1 min.", "PBEsol+U single point, 2 runs (10 atoms, 12 k-points, spin-polarised): 7 to 9 s each on 4 vCPUs (AMD EPYC).", "PBEsol+U search for the lowest filling of the orbitals (10 atoms, 12 k-points, spin-polarised, light settings): 26 s on 4 vCPUs (AMD EPYC).", "Together these used 85 vCPU-minutes."]}}